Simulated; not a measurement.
{"formula": "ScTaVO6", "space_group": "P4_2nm", "property": "Bader charges", "method": {"name": "r²SCAN+U (U = 1 eV on V), with Bader's analysis of the density", "program": "our DFT code", "known_error": "In our tests on over 100 crystals, our DFT code's and VASP's mean charges of an element differed by 0.01 e in the median, and by about 0.3 e at most, in perchlorates, where our DFT code's match a calculation with all the electrons."}, "notes": ["A Bader charge is not an oxidation state: in a salt it's usually smaller, and in an alloy it also counts how the atoms share the space.", "Our own script averages the atoms' charges, and gives any maximum of the density on a bond between two like atoms of a non-metal or metalloid to those atoms.", "The values leave out spin–orbit coupling.", "The remaining notes are on the crystal's structure and ground state.", "r²SCAN+U can choose the wrong magnetic order, or give one to a crystal that really has none.", "A U can give moments to a compound with one d electron that really has none, as it does the metal SrVO₃, and VO₂, whose ions really pair."], "values": {"mean_charges_e": {"Sc": 2.14, "Ta": 3.05, "V": 2.27, "O": -1.24}, "mean_basin_volumes_Å3": {"Sc": 8.3, "Ta": 9.0, "V": 6.9, "O": 12.7}}, "structure": {"cell": {"a": 4.66, "c": 9.236}, "sites": [["Sc", "2a", 0, 0, 0], ["Ta", "2a", 0, 0, 0.3382], ["V", "2a", 0, 0, 0.6698], ["O", "4c", 0.1871, 0.1871, 0.5052], ["O", "4c", 0.201, 0.201, 0.8274], ["O", "4c", 0.2107, 0.2107, 0.1803]], "relaxed_in": "r²SCAN+U (U = 1 eV on V)", "starting_structure": "a calculated one from the Alexandria database"}, "ground_state": {"method": "r²SCAN+U", "program": "our DFT code", "energy_above_hull_meV_per_atom": 50, "magnetic_order": "ferromagnetic"}, "run_times": {"this_property": ["Our DFT code, r²SCAN+U single point with Bader charges (18 atoms, 256 k-points, spin-polarised): 28 s on 16 vCPUs (AMD EPYC)."]}}